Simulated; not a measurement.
{"formula": "Ta3V2Ge3", "space_group": "P6_3/mcm", "property": "magnetic moments under pressure", "method": {"name": "r²SCAN, from cells of slightly less and more volume with the shape and atoms relaxed, at 0 K", "program": "dft", "known_error": "In our tests of r²SCAN on three strongly magnetic metals, the net moment's fall with pressure was within 12% of the measured one in two of them, but three times too small in YFe₂, and in 29 crystals whose d ln m/d ln V was 1 or more, another meta-GGA found no magnetic order in half, and typically differed by a factor of two in the rest."}, "notes": ["The values leave out spin–orbit coupling."], "caution": "Some of these results are doubtful; see the notes after them.", "values": {"log_moment_slope_with_log_volume": 19.0, "hydrostatic_bulk_modulus_GPa": 185}, "structure": {"cell": {"a": 7.474, "c": 5.055}, "sites": [["Ta", "6g", 0.2345, 0, 0.25], ["V", "4d", "1/3", "2/3", 0], ["Ge", "6g", 0.5954, 0, 0.25]], "relaxed_in": "r²SCAN", "starting_structure": "a guess, made by putting other elements into another crystal's structure, and relaxing or resizing it with learned potentials"}, "ground_state": {"method": "r²SCAN", "program": "dft", "energy_above_hull_meV_per_atom": 5, "magnetic_order": "antiferromagnetic", "kind_of_order_is_decided_in_this_method": false}, "notes_on_the_results": {"notes": ["With 2% less and more volume (steps of 0.02 in ln V), and the shape and atoms relaxed, in the same magnetic order, the pressure changes by +3.88 and −3.53 GPa, which is a bulk modulus of 185 GPa. Each 1% of volume changes a by 0.30% and c by 0.39%.", "The integral of the spin density's size, which is 0.23 μB per atom, changes by −45.58% when squeezed and by +30.43% when stretched, so d ln m/d ln V is 19.00.", "A small strain leads to a lower energy, so the structure may be unstable, and these results are for it with its symmetry kept.", "The remaining notes are on the crystal's structure and ground state.", "The magnetic order is undecided, since the lowest states are too close to rank with confidence. Only some starts reach its moments, and DFT often gives such a metal moments that the real one lacks, so this one's may not be real."]}, "run_times": {"this_property": ["r²SCAN relaxation in a fixed cell, 6 runs (16 atoms, 490 k-points, spin-polarised): from 36 s (1 step) to 2.5 min (4 steps) on 16 vCPUs (Intel Xeon), summing to 8.5 min."]}}